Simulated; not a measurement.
{"formula": "CaAg2Al3", "space_group": "P6/mmm", "property": "plasma frequency and Fermi velocity", "method": {"name": "r²SCAN", "program": "The DFT code and BoltzTraP2 26.3.1", "known_error": "In our tests on 28 metals, its plasma frequencies missed the measured ones by 13% in the median and were mostly too high, most of all in the magnets Fe and FeSn, at 1.7 and 2.6 times the measured."}, "notes": ["BoltzTraP2 interpolated the bands from 152 irreducible k-points. The sums over the Fermi surface are at 300 K, without spin–orbit coupling. The plasma frequency is Drude's, unscreened. All electrons are taken to have one mean free path λ, which isn't calculated. Correlations that make electrons heavier are left out."], "values": {"plasma_frequency_eV": 5.48, "rms_fermi_velocity_1e5_m_per_s": 9.36, "resistivity_times_mean_free_path_1e-16_ohm_m2": 16.0, "lowest_plasma_frequency_eV": 5.43, "highest_plasma_frequency_eV": 5.5, "resistivity_times_mean_free_path_along_best_axis_1e-16_ohm_m2": 15.8, "resistivity_times_mean_free_path_along_worst_axis_1e-16_ohm_m2": 16.5}, "structure": {"cell": {"a": 5.505, "c": 4.387}, "sites": [["Ca", "1a", 0, 0, 0], ["Ag", "2c", "1/3", "2/3", 0], ["Al", "3g", 0.5, 0, 0.5]], "relaxed_in": "r²SCAN", "starting_structure": "a calculated one from the Alexandria database"}, "ground_state": {"method": "r²SCAN", "program": "dft", "energy_above_hull_meV_per_atom": 0, "magnetic_order": "none"}, "notes_on_the_results": {"notes": ["The plasma frequency is 5.50 eV in the ab plane and 5.43 along c, with a root mean square of 5.48. On their own k-mesh, these sums have 0.25 states per eV and atom at the Fermi level.", "The resistivity times λ is 15.8 × 10⁻¹⁶ Ω m² in the ab plane and 16.5 along c, with a harmonic mean of 16.0."]}, "run_times": {"this_property": ["r²SCAN single point with band energies, 2 runs (6 atoms, 441 k-points): 10 s (bands at 72 k-points) and 12 s (bands at 152 k-points) on 4 vCPUs (AMD EPYC).", "r²SCAN single point with band energies (6 atoms, 441 k-points, bands at 320 k-points): 6 s on 16 vCPUs (AMD EPYC).", "BoltzTraP2, band interpolation and Boltzmann transport, 2 runs (6 atoms, 6 bands): 9 s (152 irreducible k-points) and 11 s (72 irreducible k-points) on 4 vCPUs (AMD EPYC).", "Together these used 4.4 vCPU-minutes."]}}